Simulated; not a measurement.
{"formula": "AuAsTe", "space_group": "Pca2_1", "property": "Bader charges", "method": {"name": "r²SCAN+rVV10, with Bader's analysis of the density", "program": "our DFT code", "known_error": "In our tests on over 100 crystals, our DFT code's and VASP's mean charges of an element differed by 0.01 e in the median, and by about 0.3 e at most, in perchlorates, where our DFT code's match a calculation with all the electrons."}, "notes": ["A Bader charge is not an oxidation state: in a salt it's usually smaller, and in an alloy it also counts how the atoms share the space.", "Our own script averages the atoms' charges, and gives any maximum of the density on a bond between two like atoms of a non-metal or metalloid to those atoms.", "The values leave out spin–orbit coupling.", "The remaining notes are on the crystal's structure and ground state.", "Without spin–orbit coupling, a narrow gap in r²SCAN+rVV10 of a compound of Sb, Te, Hg or Tl can be too wide as well as too narrow."], "structure": {"cell": {"a": 8.308, "b": 6.221, "c": 6.029}, "sites": [["Au", "4a", 0.0042, 0.2318, 0], ["As", "4a", 0.103, 0.1261, 0.3799], ["Te", "4a", 0.1007, 0.636, 0.0986]], "relaxed_in": "r²SCAN+rVV10", "starting_structure": "a calculated one from the Alexandria database"}, "values": {"mean_charges_e": {"Au": -0.25, "As": 0.13, "Te": 0.12}, "mean_basin_volumes_Å3": {"Au": 24.1, "As": 23.7, "Te": 30.1}}, "ground_state": {"method": "r²SCAN+rVV10", "program": "our DFT code", "energy_above_hull_meV_per_atom": 33, "magnetic_order": "none"}, "repeats": [{"of": "Bader's analysis", "report": ["The program critic2 divided VASP's r²SCAN+rVV10 density of our DFT code's structure among the atoms by Bader's method.", "Bader charges, in e, as each element's mean: Au −0.26, As +0.14 and Te +0.12."]}], "run_times": {"this_property": ["Our DFT code, r²SCAN+rVV10 single point with Bader charges (12 atoms, 108 k-points): 93 s on 4 vCPUs (AMD EPYC)."]}}